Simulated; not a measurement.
{"step": "H in the O vacancy → the vacancy + H on a nearby anion, in a cell of charge +1", "site": "a vacancy of O", "place": "5.9 Å into the orthorhombic Hf₀.₅Zr₀.₅O₂ from interface 1, orthorhombic Hf₀.₅Zr₀.₅O₂(100) under amorphous Al₂O₃", "stack": "orthorhombic Hf₀.₅Zr₀.₅O₂(100) on amorphous Al₂O₃", "series": ["the reactions of one O vacancy (at O60, a vacancy of O) in a stack of orthorhombic Hf₀.₅Zr₀.₅O₂(100) on amorphous Al₂O₃, by the reagent", "the step H in the O vacancy → the vacancy + H on a nearby anion, in a cell of charge +1, at the O vacancy of orthorhombic Hf₀.₅Zr₀.₅O₂ in a stack of orthorhombic Hf₀.₅Zr₀.₅O₂(100) on amorphous Al₂O₃, by its depth at interface 1, orthorhombic Hf₀.₅Zr₀.₅O₂(100) under amorphous Al₂O₃"], "model": "The clean cell has 285 atoms and is 11.3 × 11.3 Å in the plane. It repeats 13 Å of orthorhombic Hf₀.₅Zr₀.₅O₂ and 11 Å of amorphous Al₂O₃, with no vacuum. The periodic stack has 13 Å of orthorhombic Hf₀.₅Zr₀.₅O₂(100), at its own lattice, and 11 Å of amorphous Al₂O₃, with two abrupt interfaces and no hydrogen. The crystal's longest axis is normal to the interfaces, so it is polarised along them, and not across them. The glass was melted and quenched between the crystal's faces, with springs to keep the crystal whole, on the learned potential NEP89, and then annealed on the learned potential PET-MAD, while a restraint kept the layers from polarising along the normal. This one was chosen from 8 that r²SCAN relaxed, by their energies, gaps, built-in fields and odd coordinations. It was made with Hf, of which Zr then replaced half, in an ordered pattern. r²SCAN aged it by keeping whichever of 322 local disturbances lowered it, and relaxed its atoms and its period. The disorder of so small a cell leaves a built-in field of about 0.3 V/nm in the orthorhombic Hf₀.₅Zr₀.₅O₂, in r²SCAN. It is one model of many possible local structures.", "method": "Plane-wave PAW DFT in our DFT code, with waves that fade out about a cutoff of 510 eV and end at 561, the one k-point (¼, ¼, ¼) and 0.01 eV of Gaussian smearing. A model of springs sketched routes for this step, with its possible partners and the sides from which they meet. A learned potential followed those, and proposed 4 routes. The meta-GGA r²SCAN took a single point at each one's top, and relaxed the ends of the lowest 1, with all atoms free in a fixed lattice. It ran a climbing-image nudged elastic band of five inner images on 1 of them. The screened hybrid HSE06 then relaxed that route's ends and band again. The values in the double range-separated hybrid HISS are single points on HSE06's structures. A charge's periodic images are removed by this study's own solution of Komsa and Pasquarello's model for layered dielectrics. A band edge is the bulk's in the same functional, lined up by the potential in its layer. Every functional's start, top and end were solved with a search for lower electronic states. This is one step at one site of one model, and another mechanism can be lower. The energies have no vibrations, tunnelling or temperature.", "known_errors": "Against 10 measured activation energies of H₂'s reaction with dangling bonds and of the H's loss, with zero-point terms, HSE06 was 0.35 eV off on average (16% of their size). That missed our marks, but beat predicting no change between like cases. The others' mean misses were: HISS 0.36 eV (17%), r²SCAN 0.39 eV (18%). At the Si and Ge of a channel, its barriers counted from H₂ in the gas were on average 0.33 eV too low (21%), and its energies to free an H atom 0.48 eV too high (18%). Some of the measured barriers count from H₂ dissolved in the oxide, which could move that first error by 0.1 eV (6%) either way. Those are all in Si, SiGe, SiC or SiO₂, and no other material's, passivant's or step's energy was checked. In 162 cases drawn at random, a wider search from another seed found a top over 0.1 eV lower in r²SCAN for 11, by up to 1.05 eV (65% of its barrier). In 124 cases, VASP's r²SCAN barrier on the same structures differed by 0.01 eV on average (0.9%).", "notes": ["In r²SCAN the end lies under 0.03 eV below the top, and so is hardly a minimum."], "conventions": "The reaction energy is the end's less the start's. Each is this route's own local minimum, with the reactants or the products side by side, and their lowest form can lie well under it. Atoms keep their numbers in the clean stack, but for added ones and the site's own H, which follow those, and z runs across the layers. Each near atom is given in one periodic image, so a bond may cross the cell's edge. An IAO charge is an atom's charge in our DFT code's intrinsic atomic orbitals. This thin cell's gap is wider than the bulk's, so it can hold a carrier on atoms that it would leave in a thick layer.", "bonds_in_HSE06": {"broken": ["Zr23–H286", "Hf27–H286"], "formed": ["O99–H286"]}, "barrier_eV": {"HSE06": 2.84, "HISS": 3.04, "r²SCAN": 2.93}, "reverse_barrier_eV": {"HSE06": 0.06, "HISS": 0.1, "r²SCAN": 0.03}, "reaction_energy_eV": {"HSE06": 2.77, "HISS": 2.94, "r²SCAN": 2.9}, "agreement_of_the_functionals": {"spread_of_the_barrier": "0.20 eV, or 7% of HSE06's barrier", "all_give_the_reaction_energy_one_sign": true}, "paths": {"HSE06": {"distance_along_it_angstrom": [0.0, 0.4, 0.84, 1.29, 1.72, 2.08, 2.44], "uncorrected_energy_eV": [0.0, 0.16, 0.78, 2.07, 2.83, 2.8, 2.77], "lengths_angstrom": {"Zr23–H286": [2.14, 2.08, 2.05, 2.21, 2.45, 2.54, 2.65], "Hf27–H286": [2.19, 2.41, 2.76, 3.0, 3.24, 3.56, 3.89], "Zr32–H286": [2.24, 2.15, 2.08, 2.04, 2.1, 2.23, 2.39], "O99–H286": [2.61, 2.37, 2.03, 1.55, 1.08, 1.0, 0.97]}}, "r²SCAN": {"distance_along_it_angstrom": [0.0, 0.33, 0.76, 1.1, 1.53, 1.9, 2.44], "uncorrected_energy_eV": [0.0, 0.1, 0.58, 1.33, 2.65, 2.92, 2.89], "lengths_angstrom": {"Zr23–H286": [2.14, 2.08, 2.02, 2.08, 2.29, 2.48, 2.64], "Hf27–H286": [2.19, 2.38, 2.73, 2.96, 3.16, 3.43, 3.91], "Zr32–H286": [2.24, 2.16, 2.08, 2.04, 2.04, 2.15, 2.39], "O99–H286": [2.62, 2.45, 2.15, 1.84, 1.35, 1.04, 0.98]}}}, "hydrogen's_vibrations_in_r²SCAN": {"moving_atoms_with_all_others_held": ["H286"], "harmonic_modes_per_cm": {"start": [779, 1028, 1287], "top": [414, 1183, 2328], "end": [612, 866, 3414]}, "note": "The top's unstable mode needs atoms that are held here, so it isn't among these, and the top's zero-point term keeps a mode too many.", "zero_point_energy_to_add_eV": {"barrier": {"H": 0.051, "D": 0.036}, "reverse_barrier": {"H": -0.06, "D": -0.042}, "reaction_energy": {"H": 0.111, "D": 0.079}}}, "rates": {"about": "Estimates as (kT/h) exp(−barrier/kT), with any zero-point term above, and with no entropy or tunnelling. They are for atoms that already lie as at that end, so the supply of a reactant isn't in them. A barrier under 0.15 eV has none, nor has a path with no top between its ends, or an end that is held or that lies over a dip. The isotope ratio is from the harmonic partition functions of the modes above. An error of 0.1 eV is a factor of 18 at 125 °C, and of 6 at 400 °C.", "forward at 125 °C": {"log10_per_second": {"HSE06": -23.7, "HISS": -26.2, "r²SCAN": -24.8}, "spread_in_decades": 2.5, "rate_over_that_with_D_for_every_moving_H": 0.6}, "forward at 400 °C": {"log10_per_second": {"HSE06": -8.5, "HISS": -10.0, "r²SCAN": -9.2}, "spread_in_decades": 1.5, "rate_over_that_with_D_for_every_moving_H": 0.8}}, "electrons_in_HSE06": {"gap of orthorhombic Hf₀.₅Zr₀.₅O₂, eV": 5.57, "start": {"iao_charges": {"H286": -0.36, "Zr23": 1.57, "Hf27": 1.5, "Zr32": 1.55, "O99": -0.78}, "localised orbitals over the valence edge of orthorhombic Hf₀.₅Zr₀.₅O₂": [{"eV": 5.49, "spin": "both", "filling": 0.0, "largest_shares": {"Zr23": 0.18, "Zr32": 0.09, "H286": 0.09, "Hf27": 0.04}}]}, "top": {"iao_charges": {"H286": 0.2, "Zr23": 1.36, "Hf27": 1.38, "Zr32": 1.41, "O99": -0.78}, "localised orbitals over the valence edge of orthorhombic Hf₀.₅Zr₀.₅O₂": [{"eV": 3.04, "spin": "both", "filling": 1.0, "largest_shares": {"H286": 0.26, "Zr23": 0.14, "Hf27": 0.12, "Zr32": 0.09}}, {"eV": 5.52, "spin": "both", "filling": 0.0, "largest_shares": {"Zr23": 0.12, "Zr32": 0.08, "Zr31": 0.06, "Zr22": 0.06}}]}, "end": {"iao_charges": {"H286": 0.34, "Zr23": 1.34, "Hf27": 1.32, "Zr32": 1.38, "O99": -0.74}, "localised orbitals over the valence edge of orthorhombic Hf₀.₅Zr₀.₅O₂": [{"eV": 3.31, "spin": "both", "filling": 1.0, "largest_shares": {"Zr23": 0.2, "Hf27": 0.18, "Zr32": 0.15, "H286": 0.09}}, {"eV": 5.49, "spin": "both", "filling": 0.0, "largest_shares": {"Zr32": 0.12, "Zr23": 0.11, "Hf27": 0.05, "Zr31": 0.05}}]}}, "ends_in_HSE06": {"start": [{"atom": "H286", "bonds_angstrom": {"Zr23": 2.144, "Hf27": 2.194, "Zr32": 2.241}, "bond_angles_degrees": [107.0, 126.3, 126.5]}, {"atom": "Zr23", "bonds_angstrom": {"O84": 2.077, "O63": 2.086, "O67": 2.105, "O56": 2.126, "H286": 2.144, "O73": 2.163, "O80": 2.226}}, {"atom": "Hf27", "bonds_angstrom": {"O53": 2.042, "O68": 2.078, "O62": 2.084, "O82": 2.12, "O77": 2.193, "H286": 2.194, "O79": 2.237}}, {"atom": "Zr32", "bonds_angstrom": {"O99": 2.005, "O108": 2.033, "O79": 2.118, "O85": 2.132, "O120": 2.205, "O69": 2.214, "H286": 2.241}}, {"atom": "O99", "bonds_angstrom": {"Zr32": 2.005, "Hf38": 2.081, "Zr43": 2.298}, "bond_angles_degrees": [104.6, 123.3, 129.9]}], "end": [{"atom": "H286", "bonds_angstrom": {"O99": 0.972}}, {"atom": "Zr23", "bonds_angstrom": {"O84": 2.061, "O63": 2.114, "O56": 2.121, "O67": 2.126, "O73": 2.267, "O80": 2.275}}, {"atom": "Hf27", "bonds_angstrom": {"O53": 2.037, "O62": 2.105, "O82": 2.13, "O68": 2.131, "O79": 2.254, "O77": 2.292}}, {"atom": "Zr32", "bonds_angstrom": {"O108": 2.058, "O79": 2.072, "O69": 2.118, "O99": 2.151, "O85": 2.159, "O120": 2.184}}, {"atom": "O99", "bonds_angstrom": {"H286": 0.972, "Zr32": 2.151, "Hf38": 2.249, "Zr43": 2.372}, "bond_angles_degrees": [88.9, 92.0, 104.1, 108.2, 126.2, 126.2]}]}, "near_atoms_in_HSE06_angstrom": {"start": {"H286": [0.77, -0.2, -1.3], "O99": [0.11, 0.05, 1.21], "Zr32": [1.34, -1.38, 0.52], "O80": [-1.37, 1.44, -0.6], "Hf38": [0.1, 2.1, 0.84], "Zr23": [-1.17, -0.1, -2.19], "O85": [-0.4, -2.45, -0.09], "O82": [1.87, 2.0, -0.14], "O63": [-2.6, -0.82, -0.85], "O115": [-1.75, 1.57, 2.08], "Hf27": [2.53, 0.98, -1.87], "O79": [3.05, -0.76, -0.56], "Zr34": [-3.17, 0.89, 0.45], "O104": [-2.83, -0.76, 1.68], "Zr43": [-1.2, -0.22, 3.07], "O120": [2.78, -0.62, 2.01], "O56": [-0.93, -2.15, -2.72], "O128": [-0.91, -2.25, 2.66], "O130": [1.51, 2.41, 2.42], "O84": [0.2, 0.15, -3.73], "O137": [0.6, 0.36, 3.76], "O69": [1.95, -3.06, -0.79], "O53": [1.33, 2.38, -2.74], "O108": [1.74, -2.91, 1.8], "O62": [2.77, -0.65, -3.14]}, "top, those over 0.1 Å from the start": {"H286": [0.0, 0.0, 0.0], "O99": [0.11, 0.06, 1.07], "Zr32": [1.43, -1.47, 0.46], "Hf38": [0.09, 2.23, 0.82], "O85": [-0.37, -2.55, -0.03]}, "end, those over 0.1 Å from the start": {"H286": [-0.52, -0.09, 0.41], "Zr32": [1.45, -1.43, 0.41], "Hf38": [0.1, 2.23, 0.82], "Zr23": [-1.07, -0.12, -2.18], "O79": [3.14, -0.79, -0.6]}}, "run_times": ["r²SCAN relaxation in our DFT code (285 atoms): 179 s on 16 vCPUs (AMD EPYC).", "r²SCAN single point with a search for lower states in our DFT code, 4 runs (285 atoms): 318 to 1,193 s each on 16 vCPUs (AMD EPYC, Intel Xeon).", "sketches of the reaction's routes from a model of springs: 4 s on 2 vCPUs (AMD EPYC).", "searches for saddles and their ends with a learned potential, and not DFT (285 atoms): 24 s on one shared H100.", "r²SCAN single point in our DFT code, 4 runs (285 atoms): 72 to 145 s each on 16 vCPUs (AMD EPYC, Intel Xeon).", "r²SCAN relaxation of a reaction's end in our DFT code, 2 runs (285 atoms): 269 to 309 s each on 16 vCPUs (Intel Xeon, Intel Xeon 6975P-C).", "r²SCAN elastic band in our DFT code (285 atoms): 1,783 s on 16 vCPUs (Intel Xeon).", "HSE06 relaxation in our DFT code (285 atoms): 685 s on 16 vCPUs (AMD EPYC).", "HSE06 single point with a search for lower states in our DFT code (285 atoms): 51 s on one H200.", "HSE06 relaxation of a reaction's end in our DFT code, 2 runs (285 atoms): 529 to 1,599 s each on 16 vCPUs (Intel Xeon).", "HSE06 elastic band in our DFT code (285 atoms): 2,889 s on 32 vCPUs (AMD EPYC).", "HSE06 single point with a search for lower states in our DFT code, 3 runs (285 atoms): 1,328 to 1,962 s each on 32 vCPUs (AMD EPYC, Intel Xeon).", "HISS single point with a search for lower states in our DFT code, 3 runs (285 atoms): 1,227 to 4,280 s each on 32 vCPUs (AMD EPYC, Intel Xeon).", "HISS single point with a search for lower states in our DFT code (285 atoms): 72 s on one H200.", "r²SCAN displacements of hydrogen in our DFT code, 3 runs (285 atoms): 236 to 268 s each on 16 vCPUs (AMD EPYC)."]}